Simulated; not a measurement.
{"formula": "HgInPSe", "space_group": "R3m", "property": "dielectric response", "method": {"name": "r²SCAN perturbation theory for the field, and r²SCAN+rVV10 finite displacements for the vibrations, at 0 K", "program": "dft", "known_error": "In our tests against measurements, in r²SCAN, electronic permittivities were typically 5% off (81 crystals)."}, "notes": ["The remaining notes are on the crystal's structure and ground state.", "The ground state's two gaps alone don't show whether spin–orbit coupling has inverted the bands."], "caution": "Some of these results are doubtful; see the notes after them.", "structure": {"cell": {"a": 4.213, "c": 21.064}, "sites": [["Hg", "3a", 0, 0, 0], ["In", "3a", 0, 0, 0.4868], ["P", "3a", 0, 0, 0.1171], ["Se", "3a", 0, 0, 0.6111]], "relaxed_in": "r²SCAN+rVV10", "starting_structure": "a calculated one, made by putting other elements into a structure from the Materials Project or the Crystallography Open Database and relaxing it with the learned potential PET-OMat"}, "values": {"static_permittivity": null, "electronic_permittivity": null, "ionic_permittivity": null, "refractive_index": null, "principal_refractive_indices": null, "birefringence": null, "reflectance_below_the_gap": null, "electronic_polarisability_Å3_per_formula_unit": null, "static_permittivity_tensor": null, "electronic_permittivity_tensor": null, "born_charges_e": null, "infrared_active_frequencies_cm-1": null, "permittivity_that_each_adds": null, "other_optical_frequencies_cm-1": null, "highest_polar_longitudinal_frequency_cm-1": null}, "ground_state": {"method": "r²SCAN+rVV10", "program": "dft", "energy_above_hull_meV_per_atom": 29, "magnetic_order": "none"}, "notes_on_the_results": {"notes": ["The numbers that follow are only as calculated, and are too unsure to count as results. In r²SCAN+rVV10 the least direct gap is only 0.24 eV, under our limit of 0.3 eV, below which the response to a field may not be converged.", "Electronic permittivity ε∞, with the ions held: 11.11 in the plane of a and b and 11.36 along c, with a mean of 11.20. Well below the gap and above the vibrations, the mean gives a refractive index of 3.346, and the birefringence is 0.037, with the higher index for a field along c. The least direct gap is only 0.24 eV in r²SCAN, whose gaps are usually too narrow, so the electronic permittivity and the figures that follow from it may be too large. In our tests r²SCAN's ε∞ was 7% above measurement in GaAs, but 29% in Cu₂O, whose band edge has d states.", "Born charges in e, as means over directions: Hg +2.61, In +2.80, P −2.47 (principal values −2.72, −2.72 and −1.99), Se −2.93 (principal values −3.48, −2.65 and −2.65). For a shift and a field along c they are +2.38, +3.08, −1.99 and −3.48.", "Static permittivity, with the ions free and the cell held: 19.5 in the plane of a and b and 15.5 along c, with a mean of 18.1. Of the 6.94 that the ions add to the mean permittivity, 2.80 comes from the vibration at 123 cm⁻¹ (kinetic energy 79% Se and 18% Hg), 1.85 from that at 26 cm⁻¹ (51% In, 35% Hg and 12% P) and 1.06 from that at 196 cm⁻¹ (60% Se and 39% In). The polar vibrations' mean frequency, weighted by what each adds and taken over inverse squares, is 49 cm⁻¹.", "Optical vibrations at Γ, without the longitudinal shift, in cm⁻¹: 26* (×2), 122*, 123* (×2), 196*, 307*, 307* (×2). Those marked * are infrared-active. The lowest optical vibration's kinetic energy is 51% In, 35% Hg and 12% P, and the highest one's 80% P and 20% In. With the field that a long polar wave brings, the highest frequency in any direction is 327 cm⁻¹.", "Spin–orbit coupling may invert the bands, and these values, which leave it out, could then be far off.", "The remaining notes are on the crystal's structure and ground state.", "In r²SCAN+rVV10, a gap as narrow as this crystal's is often half the real one, or less."]}, "run_times": {"this_property": ["r²SCAN+rVV10 finite-difference Γ-point phonons with their ground state (4 atoms, 392 k-points): 57 s on 16 vCPUs (Intel Xeon).", "r²SCAN DFPT permittivity and Born charges with their ground state (4 atoms, 392 k-points, 3,136-point k-mesh for the density and further k-points of its own for the field's response): 47 s on 16 vCPUs (AMD EPYC).", "Together these used 28 vCPU-minutes."]}}